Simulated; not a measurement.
{"formula": "Mg2IrPt", "space_group": "Fm-3m", "property": "Bader charges", "method": {"name": "r²SCAN, with Bader's analysis of the density", "program": "our DFT code", "known_error": "In our tests on over 100 crystals, our DFT code's and VASP's mean charges of an element differed by 0.01 e in the median, and by about 0.3 e at most, in perchlorates, where our DFT code's match a calculation with all the electrons."}, "notes": ["A Bader charge is not an oxidation state: in a salt it's usually smaller, and in an alloy it also counts how the atoms share the space.", "Our own script averages the atoms' charges, and gives any maximum of the density on a bond between two like atoms of a non-metal or metalloid to those atoms.", "Electrons between the atoms, as in an electride, count as an atom's unless the density has a maximum there.", "The values leave out spin–orbit coupling."], "values": {"mean_charges_e": {"Mg": 1.62, "Ir": -1.62, "Pt": -1.62}, "mean_basin_volumes_Å3": {"Mg": 4.8, "Ir": 25.2, "Pt": 24.9}}, "structure": {"cell": {"a": 6.207}, "sites": [["Mg", "8c", 0.25, 0.25, 0.25], ["Ir", "4a", 0, 0, 0], ["Pt", "4b", 0.5, 0.5, 0.5]], "relaxed_in": "r²SCAN", "starting_structure": "a calculated one from the Alexandria database"}, "ground_state": {"method": "r²SCAN", "program": "our DFT code", "energy_above_hull_meV_per_atom": 33, "magnetic_order": "none"}, "run_times": {"this_property": ["Our DFT code, r²SCAN single point with Bader charges (4 atoms, 15×15×15 k-mesh): 5 s on 4 vCPUs (AMD EPYC)."]}}